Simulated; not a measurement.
{"formula": "Co2OF3", "space_group": "Imma", "property": "refractive index and optical absorption", "method": {"name": "r²SCAN+U by independent particles, moved to HSE06's gap, without excitons, local fields, phonons or spin–orbit coupling", "program": "dft", "known_error": "We have no test on magnets, and in our tests on 54 other crystals with direct gaps over 1.2 eV, it missed the refractive index measured below the gap by 3% on average."}, "notes": ["In a magnet one shift for all transitions is crude, and those within an ion's own shell, which colour many such crystals, are missing.", "The onsets share the error of HSE06's gap. In our tests on 44 magnetic insulators of 3d metals, HSE06 missed the measured gap, mostly an edge of absorption, by 0.7 eV on average, and was usually too wide.", "Coordinates of k are in the reciprocal axes of the conventional cell.", "The remaining notes are on the crystal's structure and ground state.", "In our tests on five chlorides and bromides, the gap in r²SCAN with a U was up to 1.5 eV too narrow. We have tested no fluoride, whose gap may be several eV too narrow.", "r²SCAN+U can choose the wrong magnetic order, or give one to a crystal that really has none."], "values": {"refractive_index_at_long_wavelengths": 1.99, "electronic_permittivity": 3.94, "refractive_index_at_589_nm": 2.25, "refractive_index_at_589_nm_by_polarisation": {"along a": 1.93, "along b": 1.69, "along c": 2.94}, "birefringence_at_long_wavelengths": 0.74, "birefringence_at_589_nm": 1.242, "abbe_number": null, "onset_of_direct_absorption_at_1_per_μm_eV": 2.49, "onset_above_band_gap_eV": 0.13, "onset_of_direct_absorption_at_10_per_μm_eV": 2.5, "direct_absorption_at_589_nm_per_μm": 0, "efficiency_of_an_ideal_solar_cell_0.5_μm_thick_by_direct_absorption_percent": 12.0}, "structure": {"cell": {"a": 6.226, "b": 6.732, "c": 6.33}, "sites": [["Co", "4c", 0.25, 0.25, 0.25], ["Co", "4e", 0, 0.25, 0.7144], ["O", "4e", 0, 0.25, 0.44], ["F", "4e", 0, 0.25, 0.0268], ["F", "8g", 0.25, 0.5563, 0.25]], "relaxed_in": "r²SCAN+U (U = 2.3 eV on Co)", "starting_structure": "a calculated one from the Materials Project"}, "ground_state": {"method": "r²SCAN+U", "program": "dft", "energy_above_hull_meV_per_atom": 60, "magnetic_order": "ferrimagnetic", "kind_of_order_is_decided_in_this_method": false}, "notes_on_the_results": {"notes": ["Every transition is moved up by 1.14 eV, which makes the least direct gap 2.49 eV, as in HSE06. The band gap in HSE06 is 2.36 eV, and without a phonon or the flip of a spin nothing is absorbed between the two.", "The transition across r²SCAN+U's least direct gap, at a point near k = (0, 0, 0.48), is weak: its Kane energy 2|p|²/m is 0.56 eV, as a mean over polarisations (0.00 along a, 0.00 along b and 1.7 along c). No transition at that point up to 3.0 eV higher has a mean Kane energy of 1 eV. But absorption is strong just above that gap, so the transition across the least direct gap doesn't describe the edge.", "Some polarisation reaches 1 per μm at 2.49 eV, and at 3.12 eV all of them do, a spread of 0.63 eV. By axis, it is first reached at 2.71 eV along a, 3.12 eV along b and 2.49 eV along c.", "Up to 9 eV, the mean ε₂, smoothed by 0.1 eV, has 5 peaks, of which the lowest in energy and the most prominent are 3.8 at 3.0 eV, 2.5 at 3.9 eV, 2.5 at 4.5 eV and 2.1 at 5.8 eV.", "The mean index rises by 0.5377 from 656 to 486 nm, for an Abbe number of 2.3, which doesn't count, since the crystal absorbs at or near those wavelengths.", "Sunlight (AM1.5G) offers 8.0 mA/cm² above the band gap of 2.36 eV, of which a film 500 nm thick on a mirror, with no reflection at its front, absorbs 6.3 by direct transitions. With only the radiative loss of a perfect absorber with that gap, a film's efficiency would be 12.0%."]}, "run_times": {"this_property": ["HSE06 single point with band energies (12 atoms, 4×4×4 k-mesh, bands at 4 k-points, spin-polarised): 41 s on 16 vCPUs (AMD EPYC).", "r²SCAN+U single point with independent-particle optics (12 atoms, 288 k-points, 144-point k-mesh for the optics, 114 bands, k·p interpolation between the k-points, spin-polarised): 85 s on 4 vCPUs (AMD EPYC).", "r²SCAN+U single point with independent-particle optics (12 atoms, 288 k-points, 1 k-point for the optics, 36 empty bands, spin-polarised): 81 s on 4 vCPUs (AMD EPYC).", "Together these used 22 vCPU-minutes."]}}